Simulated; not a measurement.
{"formula": "LiTa3O8", "space_group": "Pmma", "property": "band gap", "method": {"name": "HSE06, without phonons or spin–orbit coupling, but for the values that name the coupling", "program": "dft", "known_error": "In our tests on 25 oxides of early transition metals to which it gave 2 to 4 eV, HSE06 missed the measured gap, mostly an edge of absorption, by 0.4 eV on average, and was usually too wide."}, "notes": ["The change that spin–orbit coupling makes to the gap is from HSE06 made self-consistent with it.", "Coordinates of k are in the reciprocal axes of the conventional cell."], "caution": "The crystal's structure or ground state is in some doubt; see the notes after the results.", "values": {"band_gap_eV": 3.9, "gap_type": "indirect", "valence_top_at": "zone-boundary point k = (0, 0.5, 0.5)", "conduction_bottom_at": "Γ", "least_direct_gap_eV": 4.46, "least_direct_gap_at": "Γ", "band_gap_with_spin_orbit_eV": 3.86, "least_direct_gap_with_spin_orbit_eV": 4.42}, "structure": {"cell": {"a": 16.938, "b": 3.885, "c": 8.965}, "sites": [["Li", "4i", 0.1359, 0, 0.154], ["Ta", "2f", 0.25, 0.5, 0.0427], ["Ta", "2f", 0.25, 0.5, 0.6792], ["Ta", "4j", 0.0588, 0.5, 0.813], ["Ta", "4j", 0.1308, 0.5, 0.3972], ["O", "2b", 0, 0.5, 0], ["O", "2e", 0.25, 0, 0.0612], ["O", "2e", 0.25, 0, 0.6817], ["O", "2f", 0.25, 0.5, 0.4486], ["O", "4i", 0.0649, 0, 0.8272], ["O", "4i", 0.1343, 0, 0.3731], ["O", "4j", 0.0227, 0.5, 0.3328], ["O", "4j", 0.1304, 0.5, 0.6128], ["O", "4j", 0.1605, 0.5, 0.1758], ["O", "4j", 0.1768, 0.5, 0.8676]], "relaxed_in": "r²SCAN", "starting_structure": "a calculated one from the Materials Project"}, "ground_state": {"method": "r²SCAN", "program": "dft", "energy_above_hull_meV_per_atom": 33, "band_gap_eV": 2.93, "band_gap_with_spin_orbit_eV": 2.88, "magnetic_order": "none"}, "notes_on_the_results": {"notes": ["The remaining notes are on the crystal's structure and ground state.", "The crystal's relaxation moved far from the starting structure.", "The crystal lies 33 meV per atom above another structure of this formula, one from the Materials Project in space group C2/c."]}, "run_times": {"this_property": ["HSE06 single point with band energies (48 atoms, 24 k-points, bands at 4 k-points): 57 s on 32 vCPUs (Intel Xeon).", "HSE06 single point with band energies (48 atoms, 10 k-points, bands at 1 k-point): 41 s on 16 vCPUs (Intel Xeon).", "HSE06+SOC single point with band energies (48 atoms, 10 k-points, bands at 1 k-point): 2.6 min on 32 vCPUs (Intel Xeon).", "Together these used 2.1 vCPU-hours."]}}